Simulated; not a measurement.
{"formula": "BaTiO3", "space_group": "Amm2", "property": "shifts of the vibrations at Γ with pressure", "method": {"name": "harmonic modes at Γ, from force constants by perturbation theory in r²SCAN, in cells with 2% less and more volume, with the shape and atoms relaxed", "program": "The DFT code, with our own scripts for the modes and their slopes", "known_error": "In our tests on 14 insulators without moments, half of 62 measured slopes, all under 10 cm⁻¹ per GPa, were met within 0.4, and nine in ten within 1.1."}, "notes": ["A Grüneisen parameter is −d ln ν/d ln V, and a slope is that times the frequency over the bulk modulus, both at zero pressure and 0 K.", "A line whose frequency is imaginary or zero is given no shift.", "In our tests, two codes' Grüneisen parameters differed by up to 0.15 for lines above 170 cm⁻¹, and mostly by up to 0.4 for those from 90 to 150, and none under 90 was compared. For a line near 90 cm⁻¹ that pressure softens fast, they were −5.9 and −4.4.", "Polar modes are taken at their transverse frequencies.", "A negative frequency is an imaginary one.", "The remaining notes are on the crystal's structure and ground state.", "The gap in r²SCAN is typically 20 to 30% too narrow, by our tests."], "caution": "Some of these results are doubtful; see the notes after them.", "structure": {"cell": {"a": 3.963, "b": 5.716, "c": 5.749}, "sites": [["Ba", "2a", 0, 0, 0], ["Ti", "2b", 0.5, 0, 0.4844], ["O", "2a", 0, 0, 0.5181], ["O", "4e", 0.5, 0.243, 0.2713]], "relaxed_in": "r²SCAN", "starting_structure": "a measured one from the Crystallography Open Database"}, "values": {"highest_mode_slope_cm-1_per_GPa": null, "highest_mode_gruneisen_parameter": null, "least_gruneisen_parameter_of_modes_from_50_cm-1": null, "modes": [{"frequency_cm-1": -74, "symmetry": "B1", "allowed_in": "Raman and infrared", "gruneisen_parameter": null, "slope_cm-1_per_GPa": null, "kinetic_energy_and_motion": "O 53%, Ti 47%; stretches Ti–O"}, {"frequency_cm-1": 168, "symmetry": "B2", "allowed_in": "Raman and infrared", "gruneisen_parameter": null, "slope_cm-1_per_GPa": null, "kinetic_energy_and_motion": "Ba 40%, O 40%, Ti 20%"}, {"frequency_cm-1": 171, "symmetry": "A1", "allowed_in": "Raman and infrared", "gruneisen_parameter": null, "slope_cm-1_per_GPa": null, "kinetic_energy_and_motion": "Ba 41%, O 35%, Ti 24%"}, {"frequency_cm-1": 175, "symmetry": "B1", "allowed_in": "Raman and infrared", "gruneisen_parameter": null, "slope_cm-1_per_GPa": null, "kinetic_energy_and_motion": "Ba 41%, Ti 30%, O 29%"}, {"frequency_cm-1": 281, "symmetry": "B2", "allowed_in": "Raman and infrared", "gruneisen_parameter": null, "slope_cm-1_per_GPa": null, "kinetic_energy_and_motion": "O 53%, Ti 46%; stretches Ti–O"}, {"frequency_cm-1": 291, "symmetry": "B2", "allowed_in": "Raman and infrared", "gruneisen_parameter": null, "slope_cm-1_per_GPa": null, "kinetic_energy_and_motion": "O 86%"}, {"frequency_cm-1": 304, "symmetry": "A2", "allowed_in": "Raman", "gruneisen_parameter": null, "slope_cm-1_per_GPa": null, "kinetic_energy_and_motion": "O 100%"}, {"frequency_cm-1": 308, "symmetry": "A1", "allowed_in": "Raman and infrared", "gruneisen_parameter": null, "slope_cm-1_per_GPa": null, "kinetic_energy_and_motion": "O 97%"}, {"frequency_cm-1": 328, "symmetry": "A1", "allowed_in": "Raman and infrared", "gruneisen_parameter": null, "slope_cm-1_per_GPa": null, "kinetic_energy_and_motion": "Ti 51%, O 49%; stretches Ti–O"}, {"frequency_cm-1": 471, "symmetry": "B1", "allowed_in": "Raman and infrared", "gruneisen_parameter": null, "slope_cm-1_per_GPa": null, "kinetic_energy_and_motion": "O 97%"}, {"frequency_cm-1": 484, "symmetry": "B2", "allowed_in": "Raman and infrared", "gruneisen_parameter": null, "slope_cm-1_per_GPa": null, "kinetic_energy_and_motion": "O 100%; stretches Ti–O"}, {"frequency_cm-1": 545, "symmetry": "A1", "allowed_in": "Raman and infrared", "gruneisen_parameter": null, "slope_cm-1_per_GPa": null, "kinetic_energy_and_motion": "O 99%; stretches Ti–O"}], "bulk_modulus_GPa": 111, "percent_change_of_axes_for_1_percent_of_volume": {"a": 0.07, "b": 0.42, "c": 0.51}}, "measured": ["The measured highest zone-centre phonon that isn't an LO mode is 532 cm⁻¹ (quoted by Mahmoud et al., Physical Review B, 2014).", "A measured frequency includes anharmonicity, which a harmonic one leaves out, and a mode that the measurement doesn't see can lie higher.", "Measured: bulk modulus 116 GPa (orthorhombic perovskite, 225 K, high-pressure neutron powder diffraction)."], "ground_state": {"method": "r²SCAN", "program": "dft", "energy_above_hull_meV_per_atom": 0, "magnetic_order": "none"}, "notes_on_the_results": {"notes": ["An imaginary frequency means that in r²SCAN the crystal would distort along that vibration. Moving the atoms along the vibration at 74i cm⁻¹ would lower the space group to Cm.", "No shift counts as a value, since the structure is unstable as calculated.", "Its harmonic spectrum, by frozen waves, has a mode of 74i cm⁻¹ at Γ, so the crystal may distort at 0 K, and all of this is for the undistorted structure."]}, "run_times": {"this_property": ["r²SCAN relaxation in a fixed cell, 8 runs (5 atoms, 600 k-points): from 12 s (3 steps) to 23 s (5 steps) on 4 vCPUs (AMD EPYC), summing to 2.4 min.", "r²SCAN DFPT Γ-point phonons with their ground state, 3 runs (5 atoms, 128 k-points): 15 to 17 s each on 4 vCPUs (AMD EPYC), summing to 49 s.", "Together these used 13 vCPU-minutes."]}}